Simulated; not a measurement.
{"formula": "Ag2Au4Zn9", "space_group": "P-3m1", "property": "optical response and colour of a metal", "method": {"name": "r²SCAN", "program": "dft", "known_error": "In our tests on 21 metals, its reflectance near 633 nm missed the measured one by 4 percentage points in the median, but by 19 to 28 in copper, TiN and AuAl₂, and in an earlier test by 38 in VN."}, "notes": ["The spectrum is that of independent particles, without local fields or spin–orbit coupling. The free electrons' damping isn't calculated, but taken as 0.1 eV. The transitions between bands are smeared by 0.1 eV, and their lifetimes, which would smooth peaks and dips, are left out.", "A reflectance is a flat surface's at normal incidence, and the colour is that of its mirror reflection in daylight. They and ε are means over polarisations. The film is free-standing and has that mean ε, and the sunlight is AM1.5G. The sphere is far smaller than the wavelength, and a value for a range is a mean over photon energy.", "r²SCAN puts the filled d bands of Au too high, so any transitions from them begin too low, in a true metal by some tenths of an eV.", "The lowest plasmon is taken as the first energy at which ε₁ rises through zero with an ε₂ under 2, or under 5 if that zero is sharp. The strongest peak of energy loss can lie far higher. Over 8 eV ε₁ often grazes zero, so the plasmon can be many eV wide, and another zero could have counted. Its energy hasn't been tested against measurement."], "values": {"unscreened_plasma_energy_of_free_electrons_eV": 7.18, "least_unscreened_plasma_energy_over_polarisations_eV": 5.09, "polarisation_of_plasmon_and_onset": "across c", "lowest_plasmon_eV": 11.12, "interband_onset_eV": null, "reflectance_percent": {"450 nm": 71, "550 nm": 70, "633 nm": 74, "650 nm": 74}, "permittivity_at_633_nm": {"ε1": -19, "ε2": 23}, "interband_ε2": {"0.5 eV": 62, "0.75 eV": 39, "1 eV": 34, "1.25 eV": 32, "1.5 eV": 32, "2 eV": 21, "3 eV": 11, "5 eV": 3.0}, "plasmonic_quality_−ε1/ε2_at_633_nm": 0.81, "colour_CIELAB": {"L*": 88, "a*": 2, "b*": 0, "C*": 2}, "sunlight_absorbed_by_an_opaque_piece_percent": 24, "daylight_through_a_10_nm_film_percent": 18, "width_of_hyperbolic_range_eV": 0.0, "absorption_of_a_small_sphere_in_water_um2_per_um3": {"400 to 700 nm": 11, "700 to 1350 nm": 2.8}, "mean_interband_ε2_from_800_to_2500_nm": 37}, "structure": {"cell": {"a": 4.412, "c": 13.962}, "sites": [["Ag", "2d", "1/3", "2/3", 0.2557], ["Au", "2d", "1/3", "2/3", 0.6332], ["Au", "2d", "1/3", "2/3", 0.8681], ["Zn", "1a", 0, 0, 0], ["Zn", "2c", 0, 0, 0.1858], ["Zn", "2c", 0, 0, 0.3752], ["Zn", "2d", "1/3", "2/3", 0.0611], ["Zn", "2d", "1/3", "2/3", 0.4488]], "relaxed_in": "r²SCAN", "starting_structure": "a calculated one from the Alexandria database"}, "ground_state": {"method": "r²SCAN", "program": "dft", "energy_above_hull_meV_per_atom": 53, "magnetic_order": "none"}, "notes_on_the_results": {"notes": ["The free electrons' plasma energy is 7.18 eV (8.0 across c and 5.1 along c). The plasmon is given for light polarised across c, where the crystal conducts best. With the transitions between bands, the lowest plasmon lies at 11.12 eV, where that polarisation's ε₁ rises through zero and ε₂, with the free electrons' part, is 1.7.", "For light polarised across c, the ε₂ of the transitions between bands is already over 1 at 0.3 eV, the lowest energy that is looked at, so no onset is given. A clear window, in which it stays under 1 just above the plasmon, is looked for only where the plasmon lies under 5 eV.", "Between 0.5 and 5 eV, a small sphere of it in water absorbs with its most prominent peak at 4.80 eV, where its cross-section for each volume is 165 μm² per μm³ and ε is −3.0 + 2.9i. The sphere's plasmon needs ε₁ near −3.5 and a small ε₂."]}, "run_times": {"this_property": ["r²SCAN single point with independent-particle optics (15 atoms, 400 k-points, 185 bands, k·p interpolation between the k-points): 84 s on 4 vCPUs (AMD EPYC)."]}}